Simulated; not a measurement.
{"material": "amorphous Si₅₀Al₃₈B₁₂ oxynitride with 32% N", "family": "silicate glasses and oxynitrides", "design": {"base": "Si", "second": "B", "second_percent": 12, "third": "Al", "third_percent": 38, "fourth": null, "fourth_percent": 0, "nitrogen": 32}, "nominal_atomic_percent": {"Al": 15.15, "B": 4.78, "N": 19.24, "O": 40.89, "Si": 19.93}, "method": "One cell of this glass, which learned potentials quenched from the melt and DFT then relaxed. One cell's values scatter about the glass's. Springs kept the hot anions from pairing. So fast a quench leaves more disorder than a real glass has, and the composition may really crystallise or unmix. VASP then calculated the cells in r²SCAN+rVV10 at one k-point, without spin. A cell counts as relaxed if no force is over 0.15 eV/Å. A learned potential proposes how the ions follow a strain or a field, and directions in which it slides are pinned. That can leave one cell's modulus a fifth too high. The moduli are Voigt's averages, an upper bound. Neighbours are counted within 1.32 times the cation's usual distance to its three nearest anions, and their means are over the cations. The mean bond length averages each kind of bond's median. The formation energy is from the elements' crystals and molecules, whose runs had their own cutoff and k-meshes, with no correction. The electrons' responses are plain r²SCAN's. The spectrum is of independent electrons on a finer mesh, with the empty bands raised by HSE06's shift. Tauc's line is fitted where α is 30,000 to 200,000 per cm, and no gap is given where it ends well below the cells' lowest transitions. The index is at 633 nm, from ε∞ in a finite field, with that spectrum's dispersion.", "check_against_measurements": {"summary": "Against measurements on dense films and bulk glasses of oxides and oxynitrides, this method's mean error, and its root-mean-square error in a change, were: density 1% low and 5% (45 cases); Young's modulus 18% low and 21% (29 cases); index 1% high and 3% (34 cases); dielectric constant κ 3% low and 37% (76 cases); Tauc gap 13% low and 23% (31 cases, and 1 with no value). Over amorphous materials of all sorts, they were 1% high and 2% for 50 bond lengths, and 1% high and 13% for 53 coordination numbers. No formation energy or thermal conductivity was compared.", "properties": {"density": {"bar": "met", "least_change_taken_as_resolved": "12%"}, "Young's modulus": {"bar": "missed, with an error in a change of 21% (23% among films), against a bar of 11% and 64% for predicting no change", "least_change_taken_as_resolved": "26%"}, "refractive index": {"bar": "missed, with an error in a change of 4.1% among films, against a bar of 3.5% and 19% for predicting no change", "least_change_taken_as_resolved": "7%"}, "dielectric constant κ": {"bar": "missed, with an error in a change of 37% (45% among films), against a bar of 15% and 90% for predicting no change", "least_change_taken_as_resolved": "57%"}, "Tauc gap": {"bar": "missed, with an error in a change of 23%, against a bar of 9% and 39% for predicting no change", "least_change_taken_as_resolved": "26%"}, "mean bond length": {"bar": "missed, with an error in a change of 2.7% among films, against a bar of 2% and 22% for predicting no change", "least_change_taken_as_resolved": "4%"}, "mean coordination number": {"bar": "missed, with an error in a change of 13% (15% among films), against a bar of 10% and 69% for predicting no change", "least_change_taken_as_resolved": "17%"}}}, "caution": "Some of these results are doubtful; see the notes after them.", "atoms_in_the_cell": {"Al": 15, "B": 5, "N": 20, "O": 42, "Si": 21}, "density_g_per_cm3": 2.814, "youngs_modulus_gpa": 153.846, "mean_coordination": 4.024, "mean_bond_length_angstrom": 1.72, "formation_energy_ev_per_atom": -2.343, "static_dielectric_constant": 6.581, "refractive_index": 1.734, "tauc_gap_ev": 5.752, "bulk_modulus_gpa": 116.302, "shear_modulus_gpa": 60.118, "electronic_dielectric_constant": 2.95, "hse06_gap_between_levels_at_gamma_ev": 4.855, "failures": [], "structure_from_the_learned_potential": {"cubic_cell_side_angstrom": 10.575, "positions_angstrom": {"Al": [[2.155, 8.268, 6.566], [7.61, 6.149, 9.193], [7.196, 7.629, 3.599], [9.111, 4.925, 3.894], [1.955, 6.242, 8.852], [8.66, 9.71, 5.399], [3.187, 3.236, 2.364], [6.016, 3.816, 9.219], [10.294, 1.525, 4.27], [8.897, 2.871, 1.78], [6.466, 4.534, 4.995], [1.057, 0.422, 6.778], [5.718, 10.452, 6.794], [3.314, 5.175, 4.302], [8.081, 6.336, 6.102]], "B": [[4.714, 2.519, 7.211], [1.022, 1.278, 9.538], [7.967, 2.203, 4.367], [4.446, 5.928, 9.496], [5.011, 1.92, 1.991]], "N": [[8.676, 1.346, 0.805], [1.206, 1.75, 8.193], [9.214, 9.205, 1.004], [6.605, 2.691, 4.611], [4.012, 2.544, 5.894], [10.064, 5.811, 2.605], [0.593, 8.285, 3.069], [5.194, 0.12, 5.05], [7.55, 5.908, 4.299], [1.194, 1.626, 5.381], [0.581, 10.515, 10.014], [5.56, 8.074, 4.4], [1.732, 4.157, 6.499], [9.122, 2.971, 3.69], [8.68, 6.444, 0.122], [0.181, 0.085, 3.241], [1.778, 6.159, 4.461], [0.982, 6.813, 7.145], [8.449, 8.952, 3.738], [1.376, 4.517, 9.295]], "O": [[3.743, 7.729, 6.241], [9.129, 8.014, 6.148], [7.279, 8.148, 9.632], [7.657, 4.451, 6.391], [4.892, 8.483, 10.514], [4.163, 2.44, 1.103], [1.339, 9.432, 5.503], [4.389, 1.99, 3.274], [1.976, 6.475, 1.753], [5.359, 9.341, 8.079], [10.02, 3.978, 0.638], [4.835, 5.464, 5.208], [6.881, 7.849, 1.674], [9.929, 5.441, 5.444], [9.856, 0.026, 6.723], [3.052, 9.543, 3.679], [9.998, 3.792, 7.641], [5.412, 1.409, 7.52], [6.293, 1.514, 1.905], [8.535, 0.995, 4.768], [6.438, 6.885, 6.689], [3.837, 5.553, 0.105], [4.375, 7.264, 2.092], [2.517, 3.566, 4.043], [1.017, 2.133, 0.019], [7.496, 10.189, 6.775], [6.44, 10.45, 10.419], [1.711, 7.751, 9.757], [3.981, 4.892, 2.654], [10.114, 8.51, 8.66], [1.826, 9.561, 7.838], [7.967, 4.386, 1.773], [5.833, 5.65, 9.49], [7.722, 4.314, 8.885], [1.866, 3.924, 1.511], [5.176, 9.729, 2.387], [8.156, 2.055, 7.514], [8.675, 0.068, 9.158], [8.793, 6.377, 7.848], [6.435, 2.462, 10.114], [3.688, 6.298, 8.486], [4.821, 3.622, 7.989]], "Si": [[9.774, 9.276, 2.734], [5.117, 1.792, 4.771], [8.152, 7.983, 0.511], [0.996, 9.069, 9.206], [9.949, 7.477, 7.464], [5.958, 9.203, 9.516], [0.924, 6.645, 2.99], [1.043, 3.734, 0.182], [3.49, 6.036, 1.578], [8.581, 0.513, 7.636], [5.143, 7.11, 5.739], [2.336, 2.84, 5.508], [8.431, 3.639, 7.581], [6.982, 1.292, 0.432], [9.196, 5.33, 1.241], [0.943, 5.576, 5.844], [1.003, 3.486, 7.947], [4.688, 9.501, 3.961], [1.427, 9.567, 3.839], [5.287, 8.41, 1.496], [9.507, 0.049, 0.024]]}}, "structure_relaxed_by_dft": {"cubic_cell_side_angstrom": 10.569, "positions_angstrom": {"Al": [[2.155, 8.269, 6.563], [7.6, 6.149, 9.184], [7.197, 7.62, 3.597], [9.099, 4.931, 3.899], [1.963, 6.24, 8.858], [8.662, 9.708, 5.392], [3.182, 3.221, 2.37], [6.009, 3.819, 9.229], [10.292, 1.532, 4.266], [8.891, 2.878, 1.776], [6.46, 4.533, 4.997], [1.06, 0.423, 6.771], [5.72, 10.444, 6.795], [3.313, 5.168, 4.294], [8.079, 6.331, 6.103]], "B": [[4.708, 2.523, 7.216], [1.025, 1.279, 9.529], [7.962, 2.201, 4.366], [4.448, 5.937, 9.486], [5.003, 1.9, 1.989]], "N": [[8.675, 1.351, 0.804], [1.212, 1.75, 8.182], [9.207, 9.203, 1.001], [6.603, 2.69, 4.616], [4.009, 2.548, 5.896], [10.043, 5.821, 2.608], [0.595, 8.288, 3.066], [5.192, 0.116, 5.053], [7.541, 5.906, 4.302], [1.199, 1.622, 5.369], [0.589, 10.511, 10.01], [5.561, 8.061, 4.394], [1.723, 4.157, 6.491], [9.115, 2.98, 3.691], [8.684, 6.443, 0.111], [0.186, 0.095, 3.229], [1.773, 6.152, 4.454], [0.982, 6.813, 7.144], [8.44, 8.954, 3.732], [1.386, 4.516, 9.291]], "O": [[3.74, 7.736, 6.229], [9.125, 8.013, 6.146], [7.271, 8.14, 9.619], [7.656, 4.443, 6.386], [4.886, 8.475, 10.509], [4.145, 2.411, 1.098], [1.344, 9.429, 5.497], [4.379, 1.982, 3.279], [1.969, 6.459, 1.753], [5.343, 9.336, 8.074], [10.017, 3.98, 0.648], [4.83, 5.459, 5.206], [6.881, 7.836, 1.672], [9.919, 5.446, 5.444], [9.856, 0.018, 6.716], [3.057, 9.55, 3.673], [9.993, 3.798, 7.643], [5.423, 1.414, 7.508], [6.292, 1.508, 1.912], [8.541, 0.989, 4.766], [6.434, 6.873, 6.699], [3.824, 5.547, 0.094], [4.367, 7.25, 2.087], [2.517, 3.562, 4.041], [0.997, 2.134, 0.015], [7.493, 10.175, 6.767], [6.44, 10.441, 10.411], [1.707, 7.74, 9.768], [3.987, 4.876, 2.646], [10.109, 8.505, 8.663], [1.825, 9.556, 7.835], [7.946, 4.384, 1.762], [5.833, 5.655, 9.49], [7.714, 4.31, 8.883], [1.874, 3.92, 1.51], [5.181, 9.722, 2.384], [8.157, 2.049, 7.502], [8.675, 0.07, 9.152], [8.79, 6.372, 7.845], [6.434, 2.467, 10.122], [3.69, 6.309, 8.47], [4.805, 3.623, 8.008]], "Si": [[9.765, 9.277, 2.728], [5.116, 1.788, 4.776], [8.151, 7.978, 0.503], [1.001, 9.064, 9.21], [9.943, 7.475, 7.464], [5.949, 9.195, 9.51], [0.916, 6.645, 2.99], [1.043, 3.735, 0.182], [3.485, 6.019, 1.571], [8.58, 0.506, 7.628], [5.143, 7.107, 5.741], [2.334, 2.837, 5.507], [8.425, 3.633, 7.581], [6.983, 1.289, 0.435], [9.18, 5.334, 1.241], [0.94, 5.578, 5.842], [1.004, 3.482, 7.947], [4.693, 9.49, 3.961], [1.43, 9.571, 3.831], [5.283, 8.397, 1.498], [9.508, 0.054, 0.028]]}}, "notes_on_the_results": {"known_limit": "Over the 6 cells of amorphous Si₅₀Al₃₈B₁₂ oxynitride with 32% N, 3 of the 29 B atoms have only two neighbours. The learned potential's fast quench often leaves such atoms, so boron's coordination here, and the properties that depend on it, needn't be a real glass's."}, "run_times": ["melt and quench on the learned potential PET-MAD-S 1.6 (with VASP's single points, to correct its pressure), 6 runs (98 to 103 atoms): 5,064 to 6,744 s each on 4 vCPUs (AMD EPYC).", "r²SCAN+rVV10 relaxation in VASP, 6 runs (98 to 103 atoms): 227 to 540 s each on 16 vCPUs (AMD EPYC, Intel Xeon).", "r²SCAN response to a field in VASP, 4 runs (98 to 103 atoms): 809 to 1,735 s each on 16 vCPUs (AMD EPYC).", "r²SCAN+rVV10 force constants in VASP, 4 runs (98 to 103 atoms): 384 to 766 s each on 16 vCPUs (AMD EPYC).", "r²SCAN+rVV10 elastic constants in VASP, 6 runs (98 to 103 atoms): 533 to 1,935 s each on 16 vCPUs (AMD EPYC).", "HSE06 levels in VASP, 4 runs (98 to 103 atoms): 105 to 137 s each on 16 vCPUs (AMD EPYC).", "r²SCAN optical spectrum in VASP, 4 runs (98 to 103 atoms): 380 to 875 s each on 16 vCPUs (AMD EPYC, Intel Xeon)."]}